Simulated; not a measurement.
{"material": "amorphous In₅₂Zn₃₆Sn₁₂ oxide", "nominal_atomic_percent": {"In": 21.85, "O": 57.98, "Sn": 5.04, "Zn": 15.13}, "how_its_cells_were_made": "The learned potential PET-MAD-S 1.6 cooled 6 melts of about 100 atoms (starting temperature 3100 to 3600 K) at 68 to 79 K/ps, with its pressure corrected to DFT's, to 45% of their starting temperature, and then to 300 K in a few ps. VASP, in r²SCAN+rVV10 without spin, then relaxed each glass's atoms and volume at 0 K. Springs kept the hot anions from pairing. So fast a quench leaves more disorder than a real glass has, and the composition may really crystallise or unmix.", "cells": 6, "density": {"method": "The volume that VASP's r²SCAN+rVV10 gave after the learned potential's quench.", "known_error": "It was 4% from the measured density (root mean square) in 45 oxide glasses and dense films.", "g_per_cm3": 6.52}, "thermal_conductivity": {"method": "Calculated by the harmonic theory of Allen and Feldman, in r²SCAN+rVV10 without spin, by our plane-wave PAW DFT code. That relaxed each cell's atoms again at its volume, to 0.003 eV/Å, and found its force constants by perturbation theory, at 500 eV and Γ. They were interpolated to 4×4×4 wavevectors, with the long-ranged forces of the Born charges. A mode's diffusivity sums its couplings to the others by the heat flux, and we gave that sum's delta function a Gaussian's standard deviation of 0.95 to 1 meV, which is four spacings of the lower half of the modes. The modes have Bose–Einstein statistics, and the structure is frozen at every temperature. Anharmonicity, the long free paths of sound waves, any electrons' heat and a film's interfaces are left out.", "known_error": "It usually reads low, and it failed its check on films. For about 55 bulk oxide glasses at room temperature, it gave a median 0.8 of the measured value, and 0.65 to 1.1 for eight in ten. About a quarter of those were measured as diffusivities, which we multiplied by our own heat capacities. For 19 oxide and nitride films the median was 0.8 too, but that range was 0.5 to 1.6, and it predicted the changes between one laboratory's films no better than assuming none. In–Zn and In–Ga–Zn oxides read 0.45 to 0.75, and no oxide of Hf or Zr could be checked. Other temperatures are nearly unchecked, and the cold values can be much lower still, as Si₃N₄'s was at 100 K.", "numerical_tests": "In tests on three to fourteen oxide cells each, other k-points, a higher cutoff or HSE06 moved the value at 300 K by under 2%. Twice the atoms moved Al₂O₃'s by 2%, and SiO₂'s by −1 ± 8%. VASP's force constants, with our own sum, agreed within 3% in two cells.", "at_300_k_w_per_m_k": 0.796, "its_standard_error_over_the_cells": 0.007, "by_cell_at_300_k_w_per_m_k": {"1": 0.809, "2": 0.77, "3": 0.779, "4": 0.813, "5": 0.792, "6": 0.811}, "thermal_diffusivity_at_300_k_mm2_per_s": 0.308, "by_temperature_w_per_m_k": {"100 K": 0.45, "150 K": 0.59, "200 K": 0.686, "250 K": 0.751, "300 K": 0.796, "400 K": 0.849, "500 K": 0.877, "600 K": 0.894}}, "minimum_thermal_conductivity": {"method": "Cahill and Pohl's formula, for comparison, with the speeds of sound from Voigt's averages of VASP's r²SCAN+rVV10 elastic constants. For those a learned potential proposed how the ions follow a strain.", "known_error": "For about 75 oxides and nitrides, the value at 300 K was a median 1.0 times the measured one, and 0.7 to 1.6 for eight in ten. Such cells' Young's moduli average about a fifth under the measured ones, so the speeds are probably a tenth low.", "longitudinal_and_transverse_speeds_km_per_s": [5.01, 2.52], "at_300_k_w_per_m_k": 0.91, "at_high_temperature_w_per_m_k": 1.0}, "thermodynamics": {"method": "Our harmonic sums over the same r²SCAN+rVV10 modes of our DFT code, at constant volume.", "known_error": "They weren't checked against measurements. They leave out anharmonicity, expansion, the glass transition and the configurational entropy.", "heat_capacity_j_per_g_k": {"100 K": 0.182, "150 K": 0.262, "200 K": 0.322, "250 K": 0.365, "300 K": 0.396, "400 K": 0.433, "500 K": 0.454, "600 K": 0.466}, "vibrational_entropy_at_300_k_j_per_k_and_mole_of_atoms": 22.6, "zero_point_energy_mev_per_atom": 59.9}, "vibrations": {"method": "Our sums over the same harmonic r²SCAN+rVV10 modes and Allen–Feldman diffusivities of our DFT code, with the cells pooled. A participation ratio is 1 where all atoms share a mode's energy equally.", "known_error": "They weren't checked against measurements. In four cells of various glasses, VASP's wavenumbers agreed within about 5 cm⁻¹ (root mean square). So small a cell describes the lowest band poorly, and overstates a localised mode's participation ratio.", "columns": ["per cent of the modes", "their mean diffusivity in mm²/s", "per cent of the conductivity at 300 K", "their mean participation ratio at Γ", "per cent of the infrared intensity at Γ, by the Born charges of every cell"], "by_wavenumber_per_cm": {"0 to 50": [2.0, 0.778, 6.3, 0.19, 0.3], "50 to 100": [10.1, 0.438, 17.8, 0.28, 1.3], "100 to 150": [12.9, 0.392, 20.0, 0.32, 2.4], "150 to 200": [9.8, 0.374, 14.0, 0.36, 3.9], "200 to 250": [8.7, 0.266, 8.6, 0.37, 5.1], "250 to 300": [6.8, 0.172, 4.1, 0.32, 9.2], "300 to 350": [6.6, 0.2, 4.4, 0.26, 14.1], "350 to 400": [6.9, 0.253, 5.5, 0.27, 18.3], "400 to 450": [7.1, 0.268, 5.6, 0.28, 16.4], "450 to 500": [6.8, 0.264, 4.8, 0.27, 10.4], "500 to 550": [6.6, 0.235, 3.8, 0.26, 7.1], "550 to 600": [6.2, 0.211, 2.9, 0.23, 5.0], "600 to 650": [5.2, 0.156, 1.7, 0.16, 3.8], "650 to 700": [3.0, 0.08, 0.4, 0.09, 1.8], "700 to 750": [0.8, 0.024, 0.0, 0.03, 0.6], "750 to 800": [0.4, 0.005, 0.0, 0.02, 0.3]}}, "dielectric_response": {"method": "Perturbation theory in r²SCAN+rVV10 by our DFT code, on a shifted 2×2×2 mesh, with the ions' part from the harmonic modes at Γ. One soft mode can dominate that part in a cell, so these are medians over every cell.", "known_error": "These weren't themselves checked against measurements. In 356 oxide cells both constants were a median 2% above those of a method in VASP, whose static constant erred by about 25% against measured oxides. That one was 1.6 to 1.8 times too high for five of nine films with much La or Zr, and only 0.4 to 0.6 of the four highest measured constants, those of Nb₂O₅, SrTa₂O₆, LaLuO₃ and a bismuth borate.", "electronic_dielectric_constant": 4.47, "static_dielectric_constant": 16.0, "mean_born_charges_e": {"In": 3.25, "O": -2.13, "Sn": 3.95, "Zn": 2.14}}, "run_times": ["r²SCAN+rVV10 relaxation, perturbation theory with a field and Allen–Feldman sums in our DFT code, 6 runs (100 to 102 atoms): 673 to 847 s each on 16 vCPUs (AMD EPYC)."]}